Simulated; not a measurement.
{"formula": "Y2RhPt", "space_group": "P4/mmm", "property": "plasma frequency and Fermi velocity", "method": {"name": "r²SCAN", "program": "The DFT code and BoltzTraP2 26.3.1", "known_error": "In our tests on 28 metals, its plasma frequencies missed the measured ones by 13% in the median and were mostly too high, most of all in the magnets Fe and FeSn, at 1.7 and 2.6 times the measured."}, "notes": ["BoltzTraP2 interpolated the bands from 550 irreducible k-points. The sums over the Fermi surface are at 300 K, without spin–orbit coupling. The plasma frequency is Drude's, unscreened. All electrons are taken to have one mean free path λ, which isn't calculated. Correlations that make electrons heavier are left out."], "structure": {"cell": {"a": 3.44, "c": 6.939}, "sites": [["Y", "2g", 0, 0, 0.2468], ["Rh", "1c", 0.5, 0.5, 0], ["Pt", "1d", 0.5, 0.5, 0.5]], "relaxed_in": "r²SCAN", "starting_structure": "a calculated one from the Alexandria database"}, "values": {"plasma_frequency_eV": 5.82, "rms_fermi_velocity_1e5_m_per_s": 6.82, "resistivity_times_mean_free_path_1e-16_ohm_m2": 11.0, "lowest_plasma_frequency_eV": 5.64, "highest_plasma_frequency_eV": 6.15, "resistivity_times_mean_free_path_along_best_axis_1e-16_ohm_m2": 10.5, "resistivity_times_mean_free_path_along_worst_axis_1e-16_ohm_m2": 11.2}, "ground_state": {"method": "r²SCAN", "program": "dft", "energy_above_hull_meV_per_atom": 37, "magnetic_order": "none"}, "notes_on_the_results": {"notes": ["The plasma frequency is 5.64 eV in the ab plane and 6.15 along c, with a root mean square of 5.82. On their own k-mesh, these sums have 0.57 states per eV and atom at the Fermi level.", "The resistivity times λ is 11.2 × 10⁻¹⁶ Ω m² in the ab plane and 10.5 along c, with a harmonic mean of 11.0.", "The remaining notes are on the crystal's structure and ground state.", "Another structure of this formula, one from Alexandria in space group Amm2, lies 11 meV per atom below the crystal."]}, "run_times": {"this_property": ["r²SCAN single point with band energies, 5 runs (4 atoms, 512 k-points): from 10 s (bands at 105 k-points) to 16 s (bands at 320 k-points) on 4 vCPUs (Intel Xeon), summing to 72 s.", "BoltzTraP2, band interpolation and Boltzmann transport, 3 runs (4 atoms, 5 bands): from 9 s (105 irreducible k-points) to 14 s (550 irreducible k-points) on 4 vCPUs (AMD EPYC), summing to 35 s.", "Together these used 7.1 vCPU-minutes."]}}